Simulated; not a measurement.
{"series": "Co(C2H5)Cl* + H* → CoCl* + C2H6*, on the clean faces of conductors", "what_changes": "the face", "about": "These values are gathered from the members' own records, and the series may have further members that aren't given here. A pair of members is compared in the methods that have both. The methods disagree on it if two put it in opposite orders, each by more than any stated margin, and it's otherwise too close to tell if one is within that margin. Signs are counted likewise. A percentage is null where the mean size is within the margin. Agreement between methods doesn't show that they're right.", "quantities": [{"quantity": "the reaction's energy, in eV", "methods_and_checks": ["Plane-wave PAW DFT. rev-vdW-DF2 made the structures and vibrations, from starts that learned potentials proposed, and r²SCAN+rVV10, optB88-vdW and RPBE are single points on those structures. optB88-vdW is close kin to rev-vdW-DF2, so their agreement shows little, and RPBE has no dispersion, so it binds large fragments too weakly. A star marks what is adsorbed. Each fragment is alone in its cell on a clean face, where a film that grows is crowded and rough. Energies are electronic, with no zero-point energy unless they say so. Against 9 binding energies of H, O and small molecules on Ru, Rh and Ir, derived from measurements, the mean absolute error was 0.33 eV (29% of the mean size) in rev-vdW-DF2, 0.49 (43%) in r²SCAN+rVV10, 0.33 (29%) in optB88-vdW and 0.29 (25%) in RPBE. In rev-vdW-DF2, all of them were too strong. RPBE's error is mostly that of NH₃ and two alkanes, which it binds too weakly or not at all. In rev-vdW-DF2, 7 differences between them of over 0.2 eV (0.61 on average) were 25% off, and 100% had the right sign. So rev-vdW-DF2 missed our pass mark (0.2 eV and 25%, with differences under 50% off and 85% right in sign). Trends between faces are barely tested. No measured case had a halogen, a precursor or a large ligand, or was on Mo or a compound. In all 26 whole reactions that were checked against tabulated enthalpies (of metal halides, carbonyls and RuO₄), all four methods put the way from the gaseous precursor to the film too far uphill, by a mean 1.6 to 1.9 eV a molecule (47% to 57% of the mean size). Their spread doesn't show this error, and how it's shared among the steps is unknown."], "members": [{"member": "Co(0001)", "rev-vdW-DF2": 0.2, "r²SCAN+rVV10": 0.21, "optB88-vdW": 0.07, "RPBE": -0.52}, {"member": "CoAl(110)", "note": "Co(C2H5)Cl* has a moment, but r²SCAN+rVV10 would make the whole slab a magnet. So that method ran without spin, and its energy includes rev-vdW-DF2's change with spin, of -0.36 eV. Co(C2H5)Cl* had the program's warning on its electronic state: unconfirmed state. CoCl* has a moment, but r²SCAN+rVV10 would make the whole slab a magnet. So that method ran without spin, and its energy includes rev-vdW-DF2's change with spin, of -0.49 eV. CoCl* had the program's warning on its electronic state: lower energy magnetic state.", "rev-vdW-DF2": -0.03, "optB88-vdW": -0.12, "RPBE": -0.51}]}, {"quantity": "the barrier, as the rise from the reactants to the highest of them, the top and the products, in eV", "methods_and_checks": ["Plane-wave PAW DFT. rev-vdW-DF2 made the structures and vibrations, from starts that learned potentials proposed, and r²SCAN+rVV10, optB88-vdW and RPBE are single points on those structures. optB88-vdW is close kin to rev-vdW-DF2, so their agreement shows little, and RPBE has no dispersion, so it binds large fragments too weakly. A star marks what is adsorbed. Each fragment is alone in its cell on a clean face, where a film that grows is crowded and rough. Energies are electronic, with no zero-point energy unless they say so. Against 15 barriers of small molecules on Ru, Rh, Ir and NiAl, derived from measurements (three are those of functionals that match molecular beams, one of them RPBE), the mean absolute error was 0.41 eV (46% of the mean size) in rev-vdW-DF2, 0.50 (55%) in r²SCAN+rVV10, 0.35 (39%) in optB88-vdW and 0.16 (18%) in RPBE. On average rev-vdW-DF2 put the 7 from the gas 0.56 eV (77%) too low, the 5 splittings on the surface 0.29 eV (31%) too low and the 3 recombinations 0.28 eV (22%) too high. In rev-vdW-DF2, 29 differences between them of over 0.2 eV (0.87 on average) were 58% off, and 86% had the right sign. So rev-vdW-DF2 missed our pass mark (0.2 eV and 25%, with differences under 50% off and 85% right in sign). RPBE met it. Trends between faces are barely tested. No measured case had a halogen, a precursor or a large ligand, or was on Mo or a silicide. In all 26 whole reactions that were checked against tabulated enthalpies (of metal halides, carbonyls and RuO₄), all four methods put the way from the gaseous precursor to the film too far uphill, by a mean 1.6 to 1.9 eV a molecule (47% to 57% of the mean size). Their spread doesn't show this error, and how it's shared among the steps is unknown."], "members": [{"member": "Co(0001)", "rev-vdW-DF2": 0.71, "r²SCAN+rVV10": 0.95, "optB88-vdW": 0.67, "RPBE": 0.49}, {"member": "CoAl(110)", "note": "On the lowest proposed path DFT couldn't converge this step's saddle, so the barrier is only an estimate, which may be too high or too low. Co(C2H5)Cl* has a moment, but r²SCAN+rVV10 would make the whole slab a magnet. So that method ran without spin, and its energy includes rev-vdW-DF2's change with spin, of -0.36 eV. Co(C2H5)Cl* had the program's warning on its electronic state: unconfirmed state. CoCl* has a moment, but r²SCAN+rVV10 would make the whole slab a magnet. So that method ran without spin, and its energy includes rev-vdW-DF2's change with spin, of -0.49 eV. CoCl* had the program's warning on its electronic state: lower energy magnetic state. The top has a moment, but r²SCAN+rVV10 would make the whole slab a magnet. So that method ran without spin, and its energy includes rev-vdW-DF2's change with spin, of -0.45 eV.", "rev-vdW-DF2": 0.45, "r²SCAN+rVV10": 0.47, "optB88-vdW": 0.38, "RPBE": 0.17}], "agreement": {"margin": 0.05, "all methods but RPBE": {"on_each_member's_sign": {"agree": 2, "disagree": 0}, "on_each_pair's_order": {"agree": 1, "disagree": 0}}, "all methods": {"on_each_member's_sign": {"agree": 2, "disagree": 0}, "on_each_pair's_order": {"agree": 1, "disagree": 0}}, "r²SCAN+rVV10 against rev-vdW-DF2": {"on_each_member's_sign": {"agree": 2, "disagree": 0}, "on_each_pair's_order": {"agree": 1, "disagree": 0}, "mean_absolute_difference_as_percent_of_the_mean_size": 22.4, "mean_absolute_difference_in_changes_between_members_as_percent_of_their_mean_size": 84.6}, "optB88-vdW against rev-vdW-DF2": {"on_each_member's_sign": {"agree": 2, "disagree": 0}, "on_each_pair's_order": {"agree": 1, "disagree": 0}, "mean_difference": -0.055, "mean_absolute_difference_as_percent_of_the_mean_size": 9.5, "mean_absolute_difference_in_changes_between_members_as_percent_of_their_mean_size": 11.5}, "RPBE against rev-vdW-DF2": {"on_each_member's_sign": {"agree": 2, "disagree": 0}, "on_each_pair's_order": {"agree": 1, "disagree": 0}, "mean_difference": -0.25, "mean_absolute_difference_as_percent_of_the_mean_size": 43.1, "mean_absolute_difference_in_changes_between_members_as_percent_of_their_mean_size": 23.1}}}]}